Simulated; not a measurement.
{"formula": "Fe2Pd8Au", "space_group": "Immm", "property": "magnetic ground state among collinear orders", "method": {"name": "r²SCAN", "program": "dft", "known_error": "On metals of V to Ni other than oxides and halides in our tests, it told rightly whether a magnet has a net moment or is an antiferromagnet in 82 of 96, made strong magnets' net moments 14% too large on average, and gave moments to 13 of 22 that have no magnetic order. Its competing phases and elements may have used any of our builds. Put on one zero, their energies agreed within 0.13 meV per atom in nine of ten, but about one magnetic run in fifty ended in another state."}, "notes": ["The moments are spins alone, and a site's is that within a sphere whose radius is about 0.4 of its atom's shortest bond.", "A label such as Pd1 counts that element's sites, in the structure's order.", "The values with spin–orbit coupling rest on a further run, with no atom moved and the spins started along c. All the others leave it out.", "Moments that are too large can reverse the polarisation's sign, as they do in iron.", "r²SCAN puts the magnetic metals Cr, Fe and Co too low in energy beside many of their compounds, so one that has been made can seem unstable, most of all where that element is among its competing phases.", "In our tests r²SCAN made most magnetic metals' net moments too large, a few by over half. A weak moment can be several times too large, and even a large one may not be real."], "caution": "Some of these results are doubtful; see the notes after them.", "values": {"magnetic_order": "ferromagnetic", "kind_of_order_is_decided_in_this_method": true, "net_moment_μB_per_formula_unit": 9.13, "magnetisation_T": 0.63, "site_moments_μB": {"Fe": 3.56, "Pd1": 0.27, "Pd2": 0.17, "Pd3": 0.33, "Au": 0.05}, "spin_polarisation_at_fermi_level_percent": -47, "with_spin_orbit": {"sizes_of_spin_moments_μB": {"Fe": 3.55, "Pd": {"from": 0.17, "to": 0.33}}, "net_spin_moment_μB_per_formula_unit": 9.14}, "without_it_on_the_same_k_points": {"sizes_of_spin_moments_μB": {"Fe": 3.56, "Pd": {"from": 0.17, "to": 0.33}}, "net_spin_moment_μB_per_formula_unit": 9.17}, "list_of_orders": [{"order": "parallel spins", "energy_meV_per_magnetic_atom": 0}, {"order": "spins opposed in none of the Fe–Fe pairs at 4.06 Å, none at 4.25 Å and all at 4.58 Å", "energy_meV_per_magnetic_atom": 19.5}, {"order": "spins opposed in none of the Fe–Fe pairs at 4.06 Å, half at 4.25 Å and none at 4.58 Å", "energy_meV_per_magnetic_atom": 34}, {"order": "spins opposed in none of the Fe–Fe pairs at 4.06 Å, half at 4.25 Å and all at 4.58 Å", "energy_meV_per_magnetic_atom": 40}, {"order": "spins opposed in all of the Fe–Fe pairs at 4.06 Å, half at 4.25 Å and none at 4.58 Å", "energy_meV_per_magnetic_atom": 77}]}, "structure": {"cell": {"a": 4.058, "b": 6.96, "c": 11.884}, "sites": [["Fe", "4i", 0, 0, 0.1928], ["Pd", "4g", 0, 0.1936, 0], ["Pd", "4j", 0.5, 0, 0.3451], ["Pd", "8l", 0, 0.2824, 0.3403], ["Au", "2c", 0.5, 0.5, 0]], "relaxed_in": "r²SCAN", "starting_structure": "a calculated one from the Alexandria database"}, "ground_state": {"method": "r²SCAN", "program": "dft", "energy_above_hull_meV_per_atom": 67}, "notes_on_the_results": {"notes": ["By their coarse meshes of k-points, the list's energies can be several meV off.", "The polarisation is averaged over about 0.1 eV, and is negative since it favours the minority spin.", "Another structure of this formula, one from Alexandria in space group C2/m, lies 60 meV per atom below the crystal.", "This is the lowest state found from 12 collinear starts. The list's distances and energies, per Fe, are from rougher runs with fewer k-points, on the structure relaxed from parallel spins. With the two compared states relaxed and with the full k-points, the best other state lies 28 meV per Fe higher. The list leaves out further states, from +68 up."]}}